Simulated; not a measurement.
{"formula": "CaFe2P2", "space_group": "I4/mmm", "property": "magnetocrystalline anisotropy and orbital moments", "method": {"name": "r²SCAN with spin–orbit coupling, in the projected form, by second variation, summed by tetrahedra", "program": "dft", "known_error": "On 20 ferromagnetic metals in our tests, given their measured structures and orders, it had the measured easy direction for 16 and the anisotropy constant within a factor of two for 10, but another order can reverse its sign. r²SCAN has no unique form for spins that can tilt. On 60 random magnets with small cells, in the DFT code but with smearing, older PAW data and coarser k-meshes, the spin–orbit part in its multicollinear form, which we trust less, differed from the projected form's by a median of 21%, and had the other sign for 6. In the projected form, second variation came within 10% of self-consistent runs for 56 of the 58 of those that had both."}, "notes": ["In the calculated order, spins are opposed in half of the Fe–Fe pairs at 2.68 Å and in all at 3.79 Å. The real crystal's pattern can be another.", "The anisotropy is for 0 K, and includes the dipolar energy. We haven't tested the orbital moments against measurements.", "The remaining notes are on the crystal's structure and ground state.", "In square sheets of Fe in tetrahedra, r²SCAN gives moments that are too large, and often a gap. Real crystals with such sheets are mostly metals, with smaller moments or, as in FeSe and LiFeAs, no magnetic order.", "r²SCAN can give a metal moments that are too large, or that the real one lacks, and can choose the wrong order."], "caution": "The crystal's structure or ground state is in some doubt; see the notes after the results.", "values": {"anisotropy_constant_MJ_per_m3": 0.069, "anisotropy_energy_meV_per_magnetic_atom": 0.017, "easy_axis": "[1 −1 0]", "hard_axis": "[110]", "direction_is_clear_of_the_k_point_error": true, "orbital_moments_μB": {"spins along [1 −1 0]": {"Fe": 0.05}, "spins along c": {"Fe": 0.04}}}, "structure": {"cell": {"a": 3.791, "c": 11.154}, "sites": [["Ca", "2a", 0, 0, 0], ["Fe", "4d", 0, 0.5, 0.25], ["P", "4e", 0, 0, 0.3602]], "relaxed_in": "r²SCAN", "starting_structure": "a measured one from the Crystallography Open Database"}, "ground_state": {"method": "r²SCAN", "program": "dft", "energy_above_hull_meV_per_atom": 0, "magnetic_order": "antiferromagnetic"}, "notes_on_the_results": {"notes": ["Spin–orbit coupling is added to the collinear state by second variation. In r²SCAN the spin moments within atomic spheres are Fe ±2.23 μB.", "The easiest direction is [1 −1 0]. Spins along c cost 0.0173 meV per magnetic atom more, and along [110], the hardest, 0.1327. The barrier between the first two is K = 0.069 MJ/m³, to within about 0.014 from the k-points and how they are summed. The order has less symmetry than the crystal, and this is for the domain whose spins are reversed by the shortest step along [1 −1 1] and kept by that along [111].", "In meV per magnetic atom, the energy along c less that along [1 −1 0] is made of −0.0178 from spin–orbit coupling in second variation with smearing, +0.0069 from removing the smearing and +0.0283 from the dipolar fields between the atoms (without a sample's shape). Half the change in each element's spin–orbit energy is Ca +0.0024, Fe −0.0337, P +0.0137. That splits what two elements cause together equally between them, and would add up to the first part if second order were exact.", "Orbital moments are means over a site's atoms, projected on orthogonalised (Löwdin) atomic orbitals, in second variation, and positive where parallel to the atom's spin.", "The dipolar part is summed over the spin density of the run without spin–orbit coupling. It leaves out each atom's field on itself, taking an atom to be all the points that lie nearest to it. With touching spheres as the atoms, it would be +0.0265 meV per magnetic atom, in place of +0.0283.", "In its projected form, r²SCAN sees the spin density only along the direction that is being tested, so a tilt of the spins away from that direction has no exchange field.", "The finest k-mesh has 2,048 points. The directions' energies are summed on it by tetrahedra, which have no smearing but converge more slowly with the k-mesh. The density, the spin and orbital moments and the elements' shares have a Gaussian smearing of 0.1 eV. The PAW data and the cutoff, of 561 eV, are the defaults of the DFT code.", "The remaining notes are on the crystal's structure and ground state.", "Its volume ends 8% larger and its cell's c ends 12% longer than in the measured structure from which it began, which is beyond the usual error.", "In its magnetic order, a distortion strains the crystal by up to 1.3%, which is averaged out in the structure that is given."]}, "run_times": {"this_property": ["r²SCAN single point (10 atoms, 256 k-points, spin-polarised): 18 s on 4 vCPUs (Intel Xeon).", "NumPy and SciPy, dipolar sum over the spin density: 3 s on 4 vCPUs (Intel Xeon).", "r²SCAN single point with force-theorem magnetic anisotropy, continued from the converged state, 2 runs (10 atoms, 256 k-points, spin-polarised): 65 s and 3.2 min (2,048-point k-mesh for the non-self-consistent bands) on 4 vCPUs (Intel Xeon).", "Together these used 18 vCPU-minutes."]}}